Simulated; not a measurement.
{"series": "Responses to fields and strains: Fluorite oxides with 2 Nd on cation sites and 1 anion vacancy, in a cell of 32 formula units, as a (111) film at +2% strain", "what_changes": "the host", "about": "These values are gathered from the members' own records, and the series may have further members that aren't given here. A pair of members is compared in the methods that have both. The methods disagree on it if two put it in opposite orders, each by more than any stated margin, and it's otherwise too close to tell if one is within that margin. Signs are counted likewise. A percentage is null where the mean size is within the margin. Agreement between methods doesn't show that they're right.", "quantities": [{"quantity": "the polar phase's static permittivity normal to the film", "methods_and_checks": ["DFT, for one domain at 0 K, from structures that the learned potential PET-MAD proposed. Each functional has its own relaxations. Against measurements, the static permittivity of stress-free cells in r²SCAN+rVV10 had errors of −31 to +145% (8 values) in HfO2 and its alloys and −11 to +27% (6 values) in ZrO2 and its alloys."], "members": [{"member": "HfO2", "r²SCAN+rVV10": 23.1, "r²SCAN": 24.0, "PBEsol": 24.6, "LDA": 23.3}, {"member": "ZrO2", "r²SCAN+rVV10": 28.9, "r²SCAN": 30.3, "PBEsol": 30.5, "LDA": 28.3}], "agreement": {"margin": 0.3, "all methods": {"on_each_member's_sign": {"agree": 2, "disagree": 0}, "on_each_pair's_order": {"agree": 1, "disagree": 0}}, "r²SCAN against r²SCAN+rVV10": {"on_each_member's_sign": {"agree": 2, "disagree": 0}, "on_each_pair's_order": {"agree": 1, "disagree": 0}, "mean_difference": 1.15, "mean_absolute_difference_as_percent_of_the_mean_size": 4.4, "mean_absolute_difference_in_changes_between_members_as_percent_of_their_mean_size": 8.6}, "PBEsol against r²SCAN+rVV10": {"on_each_member's_sign": {"agree": 2, "disagree": 0}, "on_each_pair's_order": {"agree": 1, "disagree": 0}, "mean_difference": 1.55, "mean_absolute_difference_as_percent_of_the_mean_size": 6.0, "mean_absolute_difference_in_changes_between_members_as_percent_of_their_mean_size": 1.7}, "LDA against r²SCAN+rVV10": {"on_each_member's_sign": {"agree": 2, "disagree": 0}, "on_each_pair's_order": {"agree": 1, "disagree": 0}, "mean_difference": -0.2, "mean_absolute_difference_as_percent_of_the_mean_size": 1.5, "mean_absolute_difference_in_changes_between_members_as_percent_of_their_mean_size": 13.8}}}, {"quantity": "the polar phase's e33, in C/m²", "methods_and_checks": ["DFT, for one domain at 0 K, from structures that the learned potential PET-MAD proposed. Each functional has its own relaxations. Signs are for an axis along the polarisation, as counted from the fluorite structure. This quantity wasn't checked against measurements in HfO2 or ZrO2."], "members": [{"member": "HfO2", "r²SCAN+rVV10": -1.63, "r²SCAN": -1.8, "PBEsol": -1.59, "LDA": -1.5}, {"member": "ZrO2", "r²SCAN+rVV10": -1.83, "r²SCAN": -1.84, "PBEsol": -1.71, "LDA": -1.73}], "agreement": {"margin": 0.015, "all methods": {"on_each_member's_sign": {"agree": 2, "disagree": 0}, "on_each_pair's_order": {"agree": 1, "disagree": 0}}, "r²SCAN against r²SCAN+rVV10": {"on_each_member's_sign": {"agree": 2, "disagree": 0}, "on_each_pair's_order": {"agree": 1, "disagree": 0}, "mean_difference": -0.09, "mean_absolute_difference_as_percent_of_the_mean_size": 5.2, "mean_absolute_difference_in_changes_between_members_as_percent_of_their_mean_size": 80.0}, "PBEsol against r²SCAN+rVV10": {"on_each_member's_sign": {"agree": 2, "disagree": 0}, "on_each_pair's_order": {"agree": 1, "disagree": 0}, "mean_difference": 0.08, "mean_absolute_difference_as_percent_of_the_mean_size": 4.6, "mean_absolute_difference_in_changes_between_members_as_percent_of_their_mean_size": 40.0}, "LDA against r²SCAN+rVV10": {"on_each_member's_sign": {"agree": 2, "disagree": 0}, "on_each_pair's_order": {"agree": 1, "disagree": 0}, "mean_difference": 0.115, "mean_absolute_difference_as_percent_of_the_mean_size": 6.6, "mean_absolute_difference_in_changes_between_members_as_percent_of_their_mean_size": 15.0}}}, {"quantity": "the polar phase's d33 with its plane clamped, in pm/V", "methods_and_checks": ["DFT, for one domain at 0 K, from structures that the learned potential PET-MAD proposed. Each functional has its own relaxations. Signs are for an axis along the polarisation, as counted from the fluorite structure. This quantity wasn't checked against measurements in HfO2 or ZrO2."], "members": [{"member": "HfO2", "r²SCAN+rVV10": -1.38, "r²SCAN": -1.54, "PBEsol": -0.76, "LDA": -0.29}, {"member": "ZrO2", "r²SCAN+rVV10": -0.91, "r²SCAN": -0.52, "PBEsol": 0.06, "LDA": 0.29}], "agreement": {"margin": 0.05, "all methods": {"on_each_member's_sign": {"agree": 1, "disagree": 1}, "on_each_pair's_order": {"agree": 1, "disagree": 0}}, "r²SCAN against r²SCAN+rVV10": {"on_each_member's_sign": {"agree": 2, "disagree": 0}, "on_each_pair's_order": {"agree": 1, "disagree": 0}, "mean_difference": 0.115, "mean_absolute_difference_as_percent_of_the_mean_size": 24.0, "mean_absolute_difference_in_changes_between_members_as_percent_of_their_mean_size": 117.0}, "PBEsol against r²SCAN+rVV10": {"on_each_member's_sign": {"agree": 1, "disagree": 1}, "on_each_pair's_order": {"agree": 1, "disagree": 0}, "mean_difference": 0.795, "mean_absolute_difference_as_percent_of_the_mean_size": 69.4, "mean_absolute_difference_in_changes_between_members_as_percent_of_their_mean_size": 74.5}, "LDA against r²SCAN+rVV10": {"on_each_member's_sign": {"agree": 1, "disagree": 1}, "on_each_pair's_order": {"agree": 1, "disagree": 0}, "mean_difference": 1.15, "mean_absolute_difference_as_percent_of_the_mean_size": 100.0, "mean_absolute_difference_in_changes_between_members_as_percent_of_their_mean_size": 23.4}}}, {"quantity": "the tetragonal phase's static permittivity normal to the film, with its fourfold axis at about 55° to the film's normal", "methods_and_checks": ["DFT, for one domain at 0 K, from structures that the learned potential PET-MAD proposed. Each functional has its own relaxations. Against measurements, the static permittivity of stress-free cells in r²SCAN+rVV10 had errors of −31 to +145% (8 values) in HfO2 and its alloys and −11 to +27% (6 values) in ZrO2 and its alloys."], "members": [{"member": "HfO2", "note": "In every method the tetragonal cell has distorted with the cell's own period, and only 23 to 30% of the Hf and Zr that could have eight bonds keep them. That can halve its permittivity.", "r²SCAN+rVV10": 24.1, "r²SCAN": 24.5, "PBEsol": 25.0, "LDA": 23.8}, {"member": "ZrO2", "note": "In every method the tetragonal cell has distorted with the cell's own period, and only 27 to 61% of the Hf and Zr that could have eight bonds keep them. That can halve its permittivity. The tetragonal phase's ions don't respond linearly to fields of ±1 MV/cm in r²SCAN+rVV10, so its linear values may hold only for much smaller ones.", "r²SCAN+rVV10": 36.8, "r²SCAN": 29.2, "PBEsol": 29.0, "LDA": 29.5}], "agreement": {"margin": 0.3, "all methods": {"on_each_member's_sign": {"agree": 2, "disagree": 0}, "on_each_pair's_order": {"agree": 1, "disagree": 0}}, "r²SCAN against r²SCAN+rVV10": {"on_each_member's_sign": {"agree": 2, "disagree": 0}, "on_each_pair's_order": {"agree": 1, "disagree": 0}, "mean_difference": -3.6, "mean_absolute_difference_as_percent_of_the_mean_size": 13.1, "mean_absolute_difference_in_changes_between_members_as_percent_of_their_mean_size": 63.0}, "PBEsol against r²SCAN+rVV10": {"on_each_member's_sign": {"agree": 2, "disagree": 0}, "on_each_pair's_order": {"agree": 1, "disagree": 0}, "mean_difference": -3.45, "mean_absolute_difference_as_percent_of_the_mean_size": 14.3, "mean_absolute_difference_in_changes_between_members_as_percent_of_their_mean_size": 68.5}, "LDA against r²SCAN+rVV10": {"on_each_member's_sign": {"agree": 2, "disagree": 0}, "on_each_pair's_order": {"agree": 1, "disagree": 0}, "mean_difference": -3.8, "mean_absolute_difference_as_percent_of_the_mean_size": 12.5, "mean_absolute_difference_in_changes_between_members_as_percent_of_their_mean_size": 55.1}}}, {"quantity": "the monoclinic phase's static permittivity normal to the film, with its long axis (when stress-free) at about 55° to the film's normal, its twofold axis at about 55° to the film's normal and the normal within its obtuse angle", "methods_and_checks": ["DFT, for one domain at 0 K, from structures that the learned potential PET-MAD proposed. Each functional has its own relaxations. Against measurements, the static permittivity of stress-free cells in r²SCAN+rVV10 had errors of −31 to +145% (8 values) in HfO2 and its alloys and −11 to +27% (6 values) in ZrO2 and its alloys."], "members": [{"member": "HfO2", "r²SCAN+rVV10": 19.4, "r²SCAN": 19.7, "PBEsol": 20.2, "LDA": 19.2}, {"member": "ZrO2", "r²SCAN+rVV10": 22.1, "r²SCAN": 22.5, "PBEsol": 22.8, "LDA": 21.3}], "agreement": {"margin": 0.2, "all methods": {"on_each_member's_sign": {"agree": 2, "disagree": 0}, "on_each_pair's_order": {"agree": 1, "disagree": 0}}, "r²SCAN against r²SCAN+rVV10": {"on_each_member's_sign": {"agree": 2, "disagree": 0}, "on_each_pair's_order": {"agree": 1, "disagree": 0}, "mean_difference": 0.35, "mean_absolute_difference_as_percent_of_the_mean_size": 1.7, "mean_absolute_difference_in_changes_between_members_as_percent_of_their_mean_size": 3.7}, "PBEsol against r²SCAN+rVV10": {"on_each_member's_sign": {"agree": 2, "disagree": 0}, "on_each_pair's_order": {"agree": 1, "disagree": 0}, "mean_difference": 0.75, "mean_absolute_difference_as_percent_of_the_mean_size": 3.6, "mean_absolute_difference_in_changes_between_members_as_percent_of_their_mean_size": 3.7}, "LDA against r²SCAN+rVV10": {"on_each_member's_sign": {"agree": 2, "disagree": 0}, "on_each_pair's_order": {"agree": 1, "disagree": 0}, "mean_difference": -0.5, "mean_absolute_difference_as_percent_of_the_mean_size": 2.4, "mean_absolute_difference_in_changes_between_members_as_percent_of_their_mean_size": 22.2}}}]}